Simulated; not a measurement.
{"formula": "Cs2KTlF6", "space_group": "C2/m", "property": "band gap", "method": {"name": "HSE06, without phonons or spin–orbit coupling, but for the values that name the coupling", "program": "dft"}, "notes": ["The change that spin–orbit coupling makes to the gap is from HSE06 made self-consistent with it.", "Coordinates of k are in the reciprocal axes of the conventional cell."], "values": {"band_gap_eV": 5.85, "gap_type": "indirect", "valence_top_at": "zone-boundary point k = (0, 0, 0.5)", "conduction_bottom_at": "Γ", "least_direct_gap_eV": 6.05, "least_direct_gap_at": "Γ", "band_gap_with_spin_orbit_eV": 5.82, "least_direct_gap_with_spin_orbit_eV": 6.03}, "structure": {"cell": {"a": 11.5, "b": 6.618, "c": 6.678, "beta": 125.38}, "sites": [["Cs", "4i", 0.2495, 0, 0.7488], ["K", "2a", 0, 0, 0], ["Tl", "2d", 0, 0.5, 0.5], ["F", "4i", 0.2701, 0, 0.2345], ["F", "8j", 0.0184, 0.2687, 0.2895]], "relaxed_in": "r²SCAN", "starting_structure": "a calculated one from the Alexandria database"}, "ground_state": {"method": "r²SCAN", "program": "dft", "energy_above_hull_meV_per_atom": 0, "band_gap_eV": 4.58, "band_gap_with_spin_orbit_eV": 4.56, "magnetic_order": "none"}, "notes_on_the_results": {"on_the_method": {"known_error": "In our tests on ten ionic halides to which it gave 4 to 6 eV, HSE06 was 1.1 to 2.6 eV narrower than the measured band gap."}}, "run_times": {"this_property": ["HSE06 single point with band energies, 2 runs (10 atoms): 9 s (16 k-points, bands at 1 k-point) and 10 s (3×3×3 k-mesh, bands at 6 k-points) on 16 vCPUs (Intel Xeon).", "HSE06+SOC single point with band energies (10 atoms, 16 k-points, bands at 1 k-point): 48 s on 16 vCPUs (Intel Xeon).", "Together these used 18 vCPU-minutes."]}}